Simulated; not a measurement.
{"formula": "RbLiNpSe3", "space_group": "Cmcm", "property": "effective masses", "method": {"name": "r²SCAN+rVV10 without spin–orbit coupling or phonons, as the bare bands' conductivity masses, averaged over each edge's carriers at 300 K", "program": "The DFT code and BoltzTraP2 26.3.1", "known_error": "We have no test on magnets or on bands as narrow as its electrons', whose masses depend strongly on the functional, and whose real carriers often hop as small polarons."}, "notes": ["A carrier's mass is the harmonic mean over directions.", "The distance to the next band is the least at one k-point, among the states within 0.1 eV of the edge.", "The moments are held in their order, which a real crystal may have lost at 300 K. Another order, even of nearly the same energy, can halve or double a heavy mass.", "Values are capped at 50 mₑ. A heavier mass is only rough, and the interpolation's noise can make it far too light.", "In reality an actinide's 5f bands are much changed by spin–orbit coupling and by correlation, which are left out, so the figures for any edge that is made of them are only a rough guide.", "The remaining notes are on the crystal's structure and ground state.", "A partly filled 5f shell has several states in r²SCAN, and a calculation can end in one that is up to 0.1 eV per atom above the lowest, with another gap and another ranking of the magnetic orders.", "The ground state's moments on neptunium are the spins alone, without the orbital moments that spin–orbit coupling brings. The real moments on neptunium, and their order, may be quite different, or they may vanish.", "r²SCAN puts the filled 5f levels of neptunium too high and the empty ones too low, so the real gap may be much wider than r²SCAN's.", "With spin–orbit coupling a gap in r²SCAN+rVV10 is usually too narrow, so it needn't be nearer the real one than the gap without.", "r²SCAN+rVV10 can choose the wrong magnetic order, or give one to a crystal that really has none."], "caution": "Some of these results are doubtful; see the notes after them.", "structure": {"cell": {"a": 4.231, "b": 14.527, "c": 10.908}, "sites": [["Rb", "4c", 0, 0.2592, 0.25], ["Li", "4c", 0, 0.5392, 0.25], ["Np", "4a", 0, 0, 0], ["Se", "4c", 0, 0.9458, 0.25], ["Se", "8f", 0, 0.3754, 0.5502]], "relaxed_in": "r²SCAN+rVV10", "starting_structure": "a calculated one from the Open Quantum Materials Database"}, "values": {"electron_mass_mₑ": 4.1, "electron_masses_by_direction_mₑ": {"along c": 1.9, "along a": 4.4, "along b": "over 50"}, "electron_density_of_states_mass_mₑ": 5.3, "effective_density_of_conduction_states_at_300_K_per_cm3": 3.1e+20, "distance_to_the_next_conduction_band_of_its_spin_eV": 0.04, "hole_mass_mₑ": 2.5, "hole_masses_by_direction_mₑ": {"along a": 1.2, "along c": 3.1, "along b": "over 50"}, "hole_density_of_states_mass_mₑ": 3.1, "effective_density_of_valence_states_at_300_K_per_cm3": 1.4e+20, "distance_to_the_next_valence_band_of_its_spin_eV": 0.0}, "ground_state": {"method": "r²SCAN+rVV10", "program": "dft", "energy_above_hull_meV_per_atom": 0, "magnetic_order": "antiferromagnetic", "kind_of_order_is_decided_in_this_method": false}, "notes_on_the_results": {"notes": ["Electrons: 1.95 mₑ along c, 4.40 along a and over 2800 along b, with a harmonic mean of 4.05. Their density-of-states mass, with all bands and valleys, is 5.34 mₑ. At the edge's own wavevector, the next band of its spin lies 0.10 eV higher. Among the states within 0.1 eV of the edge, that vertical distance falls to about 0.04 eV.", "Holes: 1.16 mₑ along a, 3.09 along c and 130 along b, with a harmonic mean of 2.52. Their density-of-states mass, with all bands and valleys, is 3.08 mₑ. At the edge's own wavevector, the next band of its spin lies 0.04 eV lower. Among the states within 0.1 eV of the edge, that vertical distance falls to zero.", "The gap of these bands, 0.85 eV, is well under HSE06's, 1.98, so their edges may be other states than the real ones, or have other shapes.", "The magnetic cell is twice as large as the crystal's primitive cell. That folds the bands, so the next band can be the same one, brought from another wavevector.", "The remaining notes are on the crystal's structure and ground state.", "The magnetic order is undecided, since the lowest states are too close to rank with confidence.", "The ground state's band edges weren't searched for again with spin–orbit coupling, so its gap with that may be too wide."]}, "run_times": {"this_property": ["r²SCAN+rVV10 single point with band energies, 7 runs (24 atoms, 56 k-points, spin-polarised): from 5.1 min (bands at 24 k-points) to 20 min (bands at 320 k-points) on 16 vCPUs, summing to 77 min.", "BoltzTraP2, band interpolation and Boltzmann transport (24 atoms, 22 bands, 487 irreducible k-points): 11 s on 4 vCPUs (AMD EPYC).", "Together these used 21 vCPU-hours."]}}